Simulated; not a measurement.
{"formula": "Sr2YNi2AlO7", "space_group": "Ima2", "property": "piezoelectric response", "method": {"name": "r²SCAN+U (U = 2.4 eV on Ni), from the Berry phases and stresses of strained cells, the Born charges and the vibrations at Γ, at 0 K, with those charges from Berry phases, and with the electronic permittivity in HSE06, in its magnetic order", "program": "dft", "known_error": "In our tests of r²SCAN on three crystals like wurtzite, d₃₃ was 2 to 20% from the measured one, and a soft crystal's coefficients, or those whose electrons' and atoms' parts largely cancel, can be much further off; none of those tests was on a magnet."}, "notes": ["Perturbation theory here doesn't take r²SCAN with spin, so the electronic permittivity, on which k² and g rest in part, is HSE06's. In our tests HSE06's electronic permittivity was 5% below the measured one in MnO, and 7 to 25% below PBEsol+U's in four oxides.", "The coefficients are the independent ones of one domain, in Voigt's notation, with x along a and y in the plane of a and b. e is for a held strain, and d for a free crystal. Both change sign in the inverted crystal.", "The remaining notes are on the crystal's structure and ground state.", "In our tests on oxides of divalent Mn or Ni, the gap in r²SCAN with a U was mostly too narrow, by up to 1.8 eV.", "r²SCAN+U can choose the wrong magnetic order, or give one to a crystal that really has none."], "values": {"largest_longitudinal_e_C_per_m2": 0.5, "largest_longitudinal_d_pC_per_N": 2.3, "largest_shear_d_pC_per_N": 4.1, "size_of_hydrostatic_d_pC_per_N": 0.4, "largest_longitudinal_g_mV_m_per_N": 15.3, "largest_thickness_coupling_k2_percent": 0.6, "largest_shear_thickness_coupling_k2_percent": 0.9, "largest_clamped_film_e31f_C_per_m2": 0.5, "largest_harvesting_figure_GPa": 1.7, "e_C_per_m2": {"e15": 0.02, "e24": -0.06, "e31": 0.39, "e32": -0.18, "e33": -0.5}, "d_pC_per_N": {"d15": 0.6, "d24": -1.0, "d31": 2.8, "d32": -0.9, "d33": -2.3}, "elastic_constants_GPa": {"C11": 206, "C12": 67.3, "C13": 58.9, "C22": 232, "C23": 64.6, "C33": 261, "C44": 54.8, "C55": 35.1, "C66": 39.4}}, "structure": {"cell": {"a": 21.712, "b": 5.614, "c": 5.481}, "sites": [["Sr", "8c", 0.1515, 0.0161, 0], ["Y", "4a", 0, 0, -0.005], ["Ni", "8c", 0.0836, 0.4993, 0.0022], ["Al", "4b", 0.25, 0.5757, 0.9719], ["O", "4b", 0.25, 0.6656, 0.6601], ["O", "8c", 0.0636, 0.2316, 0.2348], ["O", "8c", 0.0703, 0.7309, 0.2721], ["O", "8c", 0.1785, 0.0578, 0.5218]], "relaxed_in": "r²SCAN+U (U = 2.4 eV on Ni)", "starting_structure": "a calculated one from the Materials Project"}, "ground_state": {"method": "r²SCAN+U", "program": "dft", "energy_above_hull_meV_per_atom": 54, "magnetic_order": "antiferromagnetic"}, "notes_on_the_results": {"notes": ["The longitudinal e is largest in size along c, at −0.50 C/m². Of that, +0.10 comes from the electrons with the atoms held, and −0.60 from the atoms' shifts, to which the vibration at 113 cm⁻¹ (50% Sr and 33% O, by kinetic energy) gives −0.39.", "A plate's most nearly longitudinal thickness vibration has a coupling k² of up to 0.6%, with the plate's normal along c. Along it, the static permittivity with the cell held is 16.9, and the stiffness against stretching is 261 GPa. A shear thickness vibration's k² is up to 0.9%, with the normal along (x, y, z) = (0.64, 0.00, 0.77). Its motion is along (x, y, z) = (0.88, 0.00, −0.47), with an e of 0.31 C/m² in size and a stiffness at zero field of 80.9 GPa. The static permittivity along that normal is 14.5.", "In a film that its substrate holds in the plane, the transverse coefficient e₃₁,f, which is the charge on its faces for a stretch in the plane, is up to 0.50 C/m² in size, with the film's normal along c. With that normal, e₃₁,f is +0.50 C/m² for a stretch along (x, y, z) = (1.00, 0.00, 0.00), against −0.05 for one across that. Of the +0.50, −0.08 comes from the electrons with the atoms held, and +0.58 from the atoms' shifts. The harvesting figure e₃₁,f²/ε is up to 1.7 GPa, with the normal along c, where the film's relative permittivity is 17.0.", "In size, the largest longitudinal d is 2.3 pC/N, along c. The largest voltage coefficient g of a plate with electrodes on its faces, which is d over the free crystal's permittivity, both along its normal, is 15.3 mV m/N, along c. The largest shear coefficient of any cut is 4.1 pC/N in size, with the field along (x, y, z) = (0.56, 0.00, 0.83), and the shear in a plane that contains the field. The hydrostatic coefficient, which is the polarisation that an equal pressure on all sides gives, is 0.4 pC/N in size. For a field along the polar axis, in whichever sense gives the larger result, the least of the three principal strain coefficients is −2.3 pC/N.", "For comparison, the crystal was relaxed again and calculated wholly in PBEsol, with a U of 6.2 eV on Ni. Its volume there is 0.7% smaller. Its gap on the k-mesh is then 1.95 eV. That gives a largest longitudinal e of 0.55 C/m² and d of 2.8 pC/N. That relaxation, and any run in PBEsol with phonons or Berry phases, count in this record's times, but not in its values."]}, "run_times": {"this_property": ["r²SCAN+U finite-difference Γ-point phonons with their ground state (52 atoms, 24 k-points, spin-polarised): 83 min on 16 vCPUs (Intel Xeon).", "r²SCAN+U single point with Berry-phase polarisation, 49 runs (52 atoms, spin-polarised): from 72 s (50 k-points) to 8.3 min (60 k-points) on 16 vCPUs (Intel Xeon), summing to 3.3 h.", "HSE06 single point (52 atoms, 12 k-points, spin-polarised): 5.8 min on 16 vCPUs (Intel Xeon).", "HSE06 DFPT permittivity and Born charges with their ground state (52 atoms, 12 k-points, further k-points of its own for the field's response, spin-polarised): 95 min on 32 vCPUs (Intel Xeon).", "PBEsol+U single point (52 atoms, 16 k-points, spin-polarised): 64 s on 4 vCPUs (Intel Xeon).", "PBEsol+U single point (52 atoms, 64 k-points, spin-polarised): 1.7 min on 16 vCPUs (Intel Xeon).", "PBEsol+U relaxation (52 atoms, 16 k-points, spin-polarised, 6 steps): 82 s on 16 vCPUs (Intel Xeon).", "PBEsol+U single point with band energies, 4 runs (52 atoms, 64 k-points, spin-polarised): from 2.1 min (bands at 14 k-points) to 2.8 min (bands at 19 k-points) on 16 vCPUs (Intel Xeon), summing to 10 min.", "PBEsol+U DFPT Γ-point phonons, permittivity and Born charges with their ground state (52 atoms, 24 k-points, further k-points of its own for the field's response, spin-polarised): 37 min on 16 vCPUs (Intel Xeon).", "PBEsol+U single point with Berry-phase polarisation, 7 runs (52 atoms, 50 k-points, spin-polarised): 78 s to 3.1 min each on 16 vCPUs (Intel Xeon), summing to 12 min.", "Together these used 143 vCPU-hours."]}}